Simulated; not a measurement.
{"formula": "C9H12N6OS", "space_group": "P-1", "property": "relaxed structure and formation energy", "method": {"name": "r²SCAN+rVV10", "program": "dft", "known_error": "On molecular and organic crystals with hydrogen in our tests, none with a Hubbard U, it put 14 formation energies 0.1 eV per atom below their measured enthalpies, and made volumes 5% too small, on average. Its competing phases and elements may have used any of our builds. Put on one zero, their energies agreed within 0.13 meV per atom in nine of ten, but about one magnetic run in fifty ended in another state."}, "notes": ["The hull is built from a list of measured and predicted phases of these elements, in the same method. Most of those were relaxed by a learned potential and then loosely by DFT, which in a few left the potential's cell as it was.", "The formation energy leaves out zero-point energy, which matters with so much hydrogen, and in our tests those of compounds rich in N–H bonds lay 0.06 to 0.19 eV per atom below their measured enthalpies.", "The cohesive energy is relative to free atoms, and not to free molecules.", "An organic compound can lie far above the hull and still keep, since its bonds change only over high barriers.", "The groups are judged by their atoms' distances, and leave out bonds to metals.", "A label such as C1 counts that element's sites, in the structure's order.", "The formation energy is relative to graphite, H₂ molecules, O₂ molecules, N₂ molecules and orthorhombic S₈.", "Our list of phases has no other structure of this formula, so none was compared.", "In a crystal of molecules, the gap in r²SCAN+rVV10 was typically 35 to 45% narrower than by G₀W₀ in our tests."], "structure": {"cell": {"a": 7.56, "b": 7.814, "c": 9.572, "alpha": 74.82, "beta": 84.62, "gamma": 89.64}, "sites": [["C", "2i", 0.0836, 0.3957, 0.3244], ["C", "2i", 0.1211, 0.3494, 0.7508], ["C", "2i", 0.1449, 0.6459, 0.8225], ["C", "2i", 0.1684, 0.6466, 0.3652], ["C", "2i", 0.1937, 0.196, 0.9721], ["C", "2i", 0.2433, 0.3752, 0.3875], ["C", "2i", 0.2438, 0.4916, 0.7812], ["C", "2i", 0.2685, 0.7918, 0.835], ["C", "2i", 0.3405, 0.2131, 0.4286], ["H", "2i", 0.0288, 0.1636, 0.2885], ["H", "2i", 0.0661, 0.5936, 0.9276], ["H", "2i", 0.1108, 0.9593, 0.1082], ["H", "2i", 0.1631, 0.7836, 0.3692], ["H", "2i", 0.1919, 0.2936, 0.6682], ["H", "2i", 0.1912, 0.9026, 0.8556], ["H", "2i", 0.2746, 0.0732, 0.1722], ["H", "2i", 0.3387, 0.5433, 0.6866], ["H", "2i", 0.3556, 0.8399, 0.7347], ["H", "2i", 0.3483, 0.7439, 0.9259], ["H", "2i", 0.4473, 0.8949, 0.4589], ["H", "2i", 0.487, 0.6733, 0.4658], ["O", "2i", 0.2975, 0.0781, 0.3895], ["N", "2i", 0.0272, 0.719, 0.7099], ["N", "2i", 0.0385, 0.5687, 0.3094], ["N", "2i", 0.0749, 0.2093, 0.8812], ["N", "2i", 0.2009, 0.0627, 0.0916], ["N", "2i", 0.2916, 0.5345, 0.4127], ["N", "2i", 0.4743, 0.2135, 0.5109], ["S", "2i", 0.3621, 0.3645, 0.9294]], "relaxed_in": "r²SCAN+rVV10", "before_relaxation": {"source": "a measured one from the Crystallography Open Database", "space_group": "P-1", "cell": {"a": 7.682, "b": 7.845, "c": 9.734, "alpha": 74.72, "beta": 85.85, "gamma": 89.37}, "sites": [["C", "2i", 0.0843, 0.3985, 0.325], ["C", "2i", 0.1202, 0.3456, 0.7492], ["C", "2i", 0.1449, 0.6392, 0.8214], ["C", "2i", 0.1673, 0.6471, 0.3674], ["C", "2i", 0.1936, 0.196, 0.9684], ["C", "2i", 0.2424, 0.3768, 0.3873], ["C", "2i", 0.2419, 0.4865, 0.7786], ["C", "2i", 0.2676, 0.7835, 0.8349], ["C", "2i", 0.3402, 0.2145, 0.427], ["H", "2i", 0.02, 0.187, 0.287], ["H", "2i", 0.0752, 0.592, 0.9143], ["H", "2i", 0.122, 0.975, 0.104], ["H", "2i", 0.1666, 0.7667, 0.3717], ["H", "2i", 0.183, 0.2904, 0.6784], ["H", "2i", 0.1994, 0.8796, 0.8585], ["H", "2i", 0.264, 0.076, 0.152], ["H", "2i", 0.3238, 0.5347, 0.6928], ["H", "2i", 0.3368, 0.8294, 0.7441], ["H", "2i", 0.3458, 0.7348, 0.9106], ["H", "2i", 0.461, 0.877, 0.465], ["H", "2i", 0.496, 0.688, 0.469], ["O", "2i", 0.2984, 0.0807, 0.3885], ["N", "2i", 0.0264, 0.7153, 0.7101], ["N", "2i", 0.0382, 0.5707, 0.3115], ["N", "2i", 0.0749, 0.208, 0.8791], ["N", "2i", 0.1998, 0.0663, 0.0897], ["N", "2i", 0.2908, 0.5352, 0.4138], ["N", "2i", 0.4744, 0.2159, 0.5076], ["S", "2i", 0.3628, 0.3584, 0.9234]]}}, "values": {"formation_energy_eV_per_atom": -0.161, "energy_above_hull_meV_per_atom": 146, "cohesive_energy_eV_per_atom": 4.72, "band_gap_eV": 3.45, "gap_is_direct": false, "least_direct_gap_eV": 3.49, "density_g_per_cm3": 1.54, "volume_Å3_per_atom": 9.37, "magnetic_order": "none", "covalent_groups_of_non_metals_per_formula_unit": {"C9H12N6OS": 1}, "dimensions_of_bonding": 0, "is_polar": false, "nearest_neighbours_Å": {"H–N": 1.01, "C–H": 1.08, "C–O": 1.26, "C–N": 1.29, "C–S": 1.78}, "neighbours": {"C1": "2 N at 1.35 and 1.37 Å and 1 C at 1.39 Å", "C2": "1 H at 1.10 Å, 2 N at 1.44 and 1.46 Å and 1 C at 1.55 Å", "C3": "1 H at 1.10 Å, 1 N at 1.46 Å and 2 C at 1.51 and 1.53 Å", "C4": "1 H at 1.08 Å and 2 N at 1.30 and 1.38 Å (N–C–N 112°)", "C5": "2 N at 1.29 and 1.34 Å (125° apart) and 1 S at 1.78 Å", "C6": "1 N at 1.39 Å and 2 C at 1.39 and 1.44 Å", "C7": "1 H at 1.09 Å, 2 C at 1.53 and 1.55 Å (C–C–C 114°) and 1 S at 1.81 Å", "C8": "3 H at 1.09 Å and 1 C at 1.51 Å", "C9": "1 O at 1.26 Å, 1 N at 1.34 Å and 1 C at 1.44 Å", "H1": "1 N at 1.01 Å, facing 1 O at 2.35 Å (N–H···O 122°)", "H2, H4, H5, H6, H8, H9 and H10": "1 C at 1.08 to 1.10 Å", "H3": "1 N at 1.03 Å, facing 1 N at 1.91 Å (N–H···N 172°)", "H7": "1 N at 1.01 Å, facing 1 O at 2.11 Å (N–H···O 151°)", "H11": "1 N at 1.02 Å, facing 1 O at 1.84 Å (N–H···O 174°)", "H12": "1 N at 1.02 Å, facing 1 N at 2.02 Å (N–H···N 148°)", "O": "1 C at 1.26 Å", "N1": "1 H at 1.01 Å and 2 C at 1.35 and 1.46 Å (C–N–C 117°)", "N2": "3 C (1 at 1.37, 1 at 1.38 and 1 at 1.46 Å)", "N3 and N5": "2 C at 1.29 to 1.44 Å (106 to 111° apart)", "N4 and N6": "2 H at 1.01 to 1.03 Å (117 to 120° apart) and 1 C at 1.34 Å", "S": "2 C at 1.78 and 1.81 Å (90° apart)"}, "lowest_mixture_of_other_formulas": [{"formula": "C3H6N6", "space_group": "P2_1/c", "share_of_atoms": 0.316, "formation_energy_eV_per_atom": -0.23}, {"formula": "C", "share_of_atoms": 0.23}, {"formula": "(NH4)2S", "space_group": "Fm-3m", "share_of_atoms": 0.221, "formation_energy_eV_per_atom": -0.377, "structure_is_from": "OQMD"}, {"formula": "NH4CH2O2N", "space_group": "Ibam", "share_of_atoms": 0.19, "formation_energy_eV_per_atom": -0.731, "structure_is_from": "the Materials Project"}, {"formula": "(NH4)2S5", "space_group": "P2_1/c", "share_of_atoms": 0.043, "formation_energy_eV_per_atom": -0.3, "structure_is_from": "the Materials Project"}], "energy_above_that_mixture_meV_per_atom": 146}, "measured": ["Measured at an unlisted temperature: a = 7.682 Å, b = 7.845 Å, c = 9.734 Å, α = 74.72°, β = 85.85° and γ = 89.37° (Powner et al., Journal of the American Chemical Society, 2012; COD 4118523). The relaxed volume is 3.8% smaller. In the measured cell, the relaxed fractional coordinates put every atom but H within 0.09 Å of its measured place, and every H within 0.22 Å. A measured place of H is often rough, above all where it was found with X-rays, which hardly see H and put it too near the atom that it is bonded to."], "notes_on_the_results": {"notes": ["DFT reaches this structure both by itself and after a learned potential has taken the relaxation's first steps. No distortion of lower symmetry was looked for, except any that an order of spins or orbitals brings, so the crystal may be unstable against one.", "The strongest bonds, judged by their lengths, form separate C₉H₁₂ON₆S groups, and the shortest contact between those is H–O at 1.84 Å. Between atoms other than H it is O–N at 2.86 Å.", "No moments survive from a start with parallel spins.", "The band gap is indirect, from the zone-boundary point k = (0, 0.5, 0.5) to the zone-boundary point k = (0, 0, 0.5). The least direct gap lies at the zone-boundary point k = (0, 0, 0.5). Here k is in the reciprocal axes of the conventional cell."]}, "run_times": {"relaxation_and_ground_state": ["The learned potential PET-MAD, first guess at the structure, which DFT may not use (58 atoms): 29 s on 4 vCPUs (AMD EPYC).", "r²SCAN+rVV10 single point, 2 runs (58 atoms, 18 k-points, spin-polarised): 12 to 13 s each on 16 vCPUs (Intel Xeon).", "r²SCAN+rVV10 relaxation, 4 runs (58 atoms): from 11 s (18 k-points, 2 steps) to 39 s (18 k-points, 16 steps) on 16 vCPUs (Intel Xeon), summing to 95 s.", "r²SCAN+rVV10 single point with band energies, 2 runs (58 atoms, 18 k-points): 19 s (bands at 29 k-points) and 26 s (bands at 108 k-points) on 16 vCPUs (Intel Xeon).", "Together these used 46 vCPU-minutes."]}}